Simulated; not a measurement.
{"formula": "Tl3NpSe3", "space_group": "P2_1/m", "property": "effective masses", "method": {"name": "r²SCAN+rVV10 without spin–orbit coupling or phonons, as the bare bands' conductivity masses, averaged over each edge's carriers at 300 K", "program": "The DFT code and BoltzTraP2 26.3.1", "known_error": "Our tests don't cover masses that fail their checks, or that are from a gap under 0.1 eV."}, "notes": ["In reality an actinide's 5f bands are much changed by spin–orbit coupling and by correlation, which are left out, so the figures for any edge that is made of them are only a rough guide.", "The remaining notes are on the crystal's structure and ground state.", "A partly filled 5f shell has several states in r²SCAN, and a calculation can end in one that is up to 0.1 eV per atom above the lowest, with another gap and another ranking of the magnetic orders.", "The ground state's moments on neptunium are the spins alone, without the orbital moments that spin–orbit coupling brings. The real moments on neptunium, and their order, may be quite different, or they may vanish.", "r²SCAN puts the filled 5f levels of neptunium too high and the empty ones too low, so the real gap may be much wider than r²SCAN's.", "r²SCAN+rVV10 can choose the wrong magnetic order, or give one to a crystal that really has none."], "caution": "Some of these results are doubtful; see the notes after them.", "values": {"electron_mass_mₑ": null, "hole_mass_mₑ": null}, "structure": {"cell": {"a": 8.832, "b": 4.284, "c": 12.232, "beta": 80.12}, "sites": [["Tl", "2e", 0.097, 0.25, 0.1514], ["Tl", "2e", 0.1909, 0.25, 0.6474], ["Tl", "2e", 0.6764, 0.25, 0.6104], ["Np", "2e", 0.6077, 0.25, 0.1174], ["Se", "2e", 0.1645, 0.25, 0.8981], ["Se", "2e", 0.6231, 0.25, 0.8749], ["Se", "2e", 0.5688, 0.25, 0.3579]], "relaxed_in": "r²SCAN+rVV10", "starting_structure": "a calculated one from the Alexandria database"}, "ground_state": {"method": "r²SCAN+rVV10", "program": "dft", "energy_above_hull_meV_per_atom": 15, "magnetic_order": "ferromagnetic", "kind_of_order_is_decided_in_this_method": false}, "notes_on_the_results": {"notes": ["Carrier masses, by BoltzTraP2 on the DFT code's bands in r²SCAN+rVV10 without spin–orbit coupling, whose gap is 0.05 eV. They are averaged over the carriers in all of a band edge's valleys at 300 K, with one relaxation time. Below, k is in the reciprocal axes of the conventional cell. The figures in these notes are only a guide, and aren't given as values.", "Electrons, whose edge lies at a point near k = (0, 0.47, 0): 0.26 mₑ along b, 0.29 at 15° from the normal to the ab plane and 0.59 at 15° from a, with a harmonic mean of 0.33. Their density-of-states mass, that of one band with both spins which would hold as many carriers as all their valleys do, is 0.38 mₑ. At the edge's own wavevector, the next band of its spin lies 0.21 eV higher. Among the states within 0.1 eV of the edge, that vertical distance falls to zero. The other spin's edge lies about 0.05 eV higher.", "Holes, whose edge lies at the zone-boundary point k = (0.5, 0, 0): 0.39 mₑ along b, 3.41 at 9° from [101] and 9.46 at 10° from [10−1], with a harmonic mean of 1.02. Their density-of-states mass, that of one band with both spins which would hold as many carriers as all their valleys do, is 1.87 mₑ. At the edge's own wavevector, the next band of its spin lies 0.12 eV lower. Among the states within 0.1 eV of the edge, that vertical distance falls to zero. The other spin's edge lies about 1.38 eV lower.", "With a gap under 0.1 eV the masses are unsure, since a slight error in the levels could close it, or change a light mass greatly.", "The remaining notes are on the crystal's structure and ground state.", "The crystal's relaxation moved far from the starting structure.", "The magnetic order is undecided, since the lowest states are too close to rank with confidence.", "The magnetic order is in doubt, since the runs that ranked the orders may have filled the orbitals differently."]}, "run_times": {"this_property": ["r²SCAN+rVV10 single point with band energies, 11 runs (14 atoms, 192 k-points, spin-polarised): from 3.2 min (bands at 1 k-point) to 35 min (bands at 39 k-points) on 16 vCPUs (Intel Xeon), summing to 97 min.", "BoltzTraP2, band interpolation and Boltzmann transport (14 atoms, 7 bands, 762 irreducible k-points): 19 s on 4 vCPUs (Intel Xeon).", "Together these used 26 vCPU-hours."]}}